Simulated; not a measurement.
{"formula": "Ba2ScPuS6", "space_group": "P2_1/c", "property": "relaxed structure and formation energy", "method": {"name": "r²SCAN+rVV10", "program": "dft", "known_error": "On compounds of Pa to Cm in our tests, with or without rVV10, it missed over 50 measured formation enthalpies by 0.07 to 0.08 eV per atom and 147 volumes by 2.2% on average."}, "notes": ["A learned potential took the relaxation's first steps, and DFT finished it. No distortion of lower symmetry was looked for, except any that an order of spins or orbitals brings, so the crystal may be unstable against one.", "The values with spin–orbit coupling rest on a further run, with no atom moved and the spins started along c. All the others leave it out. With Pa to Cm we haven't tested the coupling's effect on the formation energy against measurement, and it can differ much between functionals and between programs.", "The hull is built from a list of measured and predicted phases of these elements, in the same method. Most of those were relaxed by a learned potential and then loosely by DFT, which in a few left the potential's cell as it was.", "In our tests the cohesive energies of 22 transition metals missed by 0.4 eV per atom on average, and a compound carries its elements' errors in proportion.", "In our tests the cohesive energies of Th to Cm missed by up to 1 eV per atom.", "The density takes Pu's mass number as 244.", "A label such as S1 counts that element's sites, in the structure's order.", "The formation energy is relative to bcc Ba, hcp Sc (ferromagnetic in r²SCAN+rVV10, unlike the real metal; the moments lower that metal by about 40 meV per Sc atom), distorted δ-Pu (not its usual form, antiferromagnetic in r²SCAN+rVV10, unlike the real metal) and orthorhombic S₈.", "Our list of phases has no other structure of this formula, so none was compared.", "A partly filled 5f shell has several states in r²SCAN, and a calculation can end in one that is up to 0.1 eV per atom above the lowest, with another gap and another ranking of the magnetic orders.", "The moments on plutonium are the spins alone, without the orbital moment, which opposes the spin and is usually as large or larger. The real moments on plutonium, and their order, may be quite different, or they may vanish.", "Plutonium has no stable isotope, so this crystal is radioactive.", "r²SCAN+rVV10 can choose the wrong magnetic order, or give one to a crystal that really has none."], "values": {"formation_energy_eV_per_atom": -2.077, "energy_above_hull_meV_per_atom": 68, "cohesive_energy_eV_per_atom": 5.16, "band_gap_eV": 0.71, "gap_is_direct": true, "least_direct_gap_eV": 0.71, "density_g_per_cm3": 4.92, "volume_Å3_per_atom": 25.54, "magnetic_order": "antiferromagnetic", "kind_of_order_is_decided_in_this_method": true, "net_moment_μB_per_formula_unit": 0.0, "formation_energy_with_spin_orbit_eV_per_atom": -2.102, "band_gap_with_spin_orbit_eV": 0.75, "dimensions_of_bonding": 3, "is_polar": false, "nearest_neighbours_Å": {"Sc–S": 2.55, "Pu–S": 2.58, "Ba–S": 3.15}, "neighbours": {"Ba": "10 S (8 at 3.15 to 3.47 and 2 at 3.97 to 4.03 Å) [2 more S at 4.32 to 4.35 Å]", "Sc": "6 S (2 at 2.55, 2 at 2.56 and 2 at 2.57 Å) [ScS₆ octahedron]", "Pu": "6 S (2 at 2.58 and 4 at 2.59 Å) [PuS₆ octahedron]", "S1": "1 Sc at 2.57 Å, 1 Pu at 2.59 Å and 3 Ba (1 at 3.16, 1 at 3.40 and 1 at 3.46 Å)", "S2": "1 Sc at 2.56 Å, 1 Pu at 2.59 Å and 3 Ba (1 at 3.18, 1 at 3.41 and 1 at 3.47 Å)", "S3": "1 Sc at 2.55 Å, 1 Pu at 2.58 Å and 4 Ba (2 at 3.15 to 3.23 and 2 at 3.97 to 4.03 Å)"}, "lowest_mixture_of_other_formulas": [{"formula": "Ba3Sc2S6", "space_group": "R-3c", "share_of_atoms": 0.344, "formation_energy_eV_per_atom": -2.413, "structure_is_from": "our own calculations"}, {"formula": "BaPu2S5", "space_group": "P2_1/c", "share_of_atoms": 0.3, "formation_energy_eV_per_atom": -2.024, "structure_is_by_analogy": true}, {"formula": "Ba2PuS6", "space_group": "P4_2/nmc", "share_of_atoms": 0.225, "formation_energy_eV_per_atom": -1.782, "structure_is_by_analogy": true}, {"formula": "BaSc2S4", "space_group": "Pnma", "share_of_atoms": 0.131, "formation_energy_eV_per_atom": -2.345, "structure_is_by_analogy": true}], "energy_above_that_mixture_meV_per_atom": 68}, "structure": {"cell": {"a": 7.073, "b": 7.169, "c": 12.292, "beta": 124.96}, "sites": [["Ba", "4e", 0.2379, 0.0491, 0.7488], ["Sc", "2a", 0, 0, 0], ["Pu", "2d", 0.5, 0, 0.5], ["S", "4e", 0.1713, 0.2108, 0.4632], ["S", "4e", 0.255, 0.7075, 0.465], ["S", "4e", 0.3171, 0.0073, 0.2482]], "relaxed_in": "r²SCAN+rVV10", "before_relaxation": {"source": "a calculated one from the Alexandria database", "space_group": "P2_1/c", "cell": {"a": 7.12, "b": 7.243, "c": 12.38, "beta": 124.97}, "sites": [["Ba", "4e", 0.2377, 0.0482, 0.7488], ["Sc", "2a", 0, 0, 0], ["Pu", "2d", 0.5, 0, 0.5], ["S", "4e", 0.1748, 0.213, 0.4646], ["S", "4e", 0.2525, 0.7102, 0.4652], ["S", "4e", 0.3148, 0.0087, 0.2484]]}}, "notes_on_the_results": {"notes": ["Through its 10 S, Ba shares faces with 2 Ba, 2 Sc and 2 Pu, edges with 4 Ba, 2 Sc and 2 Pu, and corners with 8 Ba. Through its 6 S, Sc shares faces with 4 Ba, edges with 4 Ba, and corners with 6 Pu. Through its 6 S, Pu shares faces with 4 Ba, edges with 4 Ba, and corners with 6 Sc.", "Its gap is called direct or indirect in the zone of the magnetic cell, which is twice as large as the crystal's primitive cell and folds its bands. r²SCAN puts the filled 5f levels of plutonium too high and the empty ones too low, so the real gap may be much wider than r²SCAN's."]}, "run_times": {"relaxation_and_ground_state": ["The learned potential PET-OMat, first guess at the structure, which DFT may not use (20 atoms): 9 s on 4 vCPUs (Intel Xeon).", "r²SCAN+rVV10 single point, 15 runs (spin-polarised): from 26 s (20 atoms, 24 k-points, light settings) to 3.8 min (40 atoms, 48 k-points) on 16 vCPUs, summing to 21 min.", "r²SCAN+rVV10 relaxation (20 atoms, 36 k-points, spin-polarised, 6 steps): 4.7 min on 16 vCPUs (Intel Xeon).", "r²SCAN+rVV10 single point with band energies, 3 runs (40 atoms, spin-polarised): from 2.6 min (48 k-points, bands at 40 k-points) to 8.0 min (48 k-points, bands at 73 k-points) on 16 vCPUs, summing to 16 min.", "r²SCAN+rVV10+SOC single point with band energies (40 atoms, 12 k-points, bands at 14 k-points): 34 min on 16 vCPUs (Intel Xeon).", "Together these used 20 vCPU-hours."]}}